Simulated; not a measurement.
{"formula": "FePS", "space_group": "P2/m", "property": "Bader charges", "method": {"name": "r²SCAN, with Bader's analysis of the density", "program": "our DFT code", "known_error": "In our tests on over 100 crystals, our DFT code's and VASP's mean charges of an element differed by 0.01 e in the median, and by about 0.3 e at most, in perchlorates, where our DFT code's match a calculation with all the electrons."}, "notes": ["Sites are numbered by element in the order of the structure's list, and are given only where an element's atoms differ by 0.05 e or more.", "A Bader charge is not an oxidation state: in a salt it's usually smaller, and in an alloy it also counts how the atoms share the space.", "Our own script averages the atoms' charges, and gives any maximum of the density on a bond between two like atoms of a non-metal or metalloid to those atoms.", "Electrons between the atoms, as in an electride, count as an atom's unless the density has a maximum there.", "The remaining notes are on the crystal's structure and ground state.", "r²SCAN can give a metal moments that are too large, or that the real one lacks, and can choose the wrong order."], "caution": "The crystal's structure or ground state is in some doubt; see the notes after the results.", "structure": {"cell": {"a": 4.682, "b": 3.104, "c": 5.534, "beta": 91.26}, "sites": [["Fe", "1a", 0, 0, 0], ["Fe", "1h", 0.5, 0.5, 0.5], ["P", "2m", 0.1813, 0, 0.6271], ["S", "2n", 0.3064, 0.5, 0.1328]], "relaxed_in": "r²SCAN", "starting_structure": "a calculated one from the Open Quantum Materials Database"}, "values": {"mean_charges_e": {"Fe": 0.63, "P": -0.2, "S": -0.43}, "charges_of_unlike_sites_e": {"Fe1": 0.72, "Fe2": 0.54}, "mean_basin_volumes_Å3": {"Fe": 9.3, "P": 15.3, "S": 15.6}}, "ground_state": {"method": "r²SCAN", "program": "our DFT code", "energy_above_hull_meV_per_atom": 86, "magnetic_order": "ferrimagnetic", "kind_of_order_is_decided_in_this_method": false}, "notes_on_the_results": {"notes": ["The remaining notes are on the crystal's structure and ground state.", "The crystal lies 86 meV per atom above another structure of this formula, one from our own calculations in space group P2_1/c.", "Another structure of this formula, one from the Materials Project in space group P2_1/c, lies 49 meV per atom below the crystal."]}, "run_times": {"this_property": ["Our DFT code, r²SCAN single point with Bader charges (6 atoms, 1,152 k-points, spin-polarised): 46 s on 16 vCPUs (Intel Xeon)."]}}